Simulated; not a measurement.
{"formula": "GaAs", "space_group": "Pa-3", "property": "Raman spectrum", "method": {"name": "harmonic modes at Γ, from force constants by perturbation theory in r²SCAN", "program": "The DFT code, with our own scripts for the modes and their symmetries", "known_error": "In our tests on 8 metals, half of 23 measured Raman lines were met within 2.1%, but three were 13 to 15% off."}, "notes": ["Only a few kinds of bond are examined in naming a mode's motion, so it may also stretch others.", "The lines' areas aren't calculated.", "The k-points can move a metal's low modes far: in our tests a denser mesh raised one by half in one metal, and made a large imaginary one real in another."], "caution": "Some of these results are doubtful; see the notes after them.", "values": {"lines_allowed_by_symmetry": 10, "strongest_line_cm-1": null, "strongest_line_percent_of_area": null, "strongest_line_efficiency_1e-9_per_cm_per_sr": null, "total_efficiency_1e-9_per_cm_per_sr": null, "lines": [{"frequency_cm-1": 72, "symmetry": "Ag", "kinetic_energy_and_motion": "Ga 51%, As 49%"}, {"frequency_cm-1": 76, "symmetry": "Eg", "kinetic_energy_and_motion": "Ga 58%, As 42%"}, {"frequency_cm-1": 91, "symmetry": "Tg", "kinetic_energy_and_motion": "Ga 65%, As 35%"}, {"frequency_cm-1": 94, "symmetry": "Tg", "kinetic_energy_and_motion": "Ga 53%, As 47%"}, {"frequency_cm-1": 161, "symmetry": "Tg", "kinetic_energy_and_motion": "As 55%, Ga 45%"}, {"frequency_cm-1": 208, "symmetry": "Tg", "kinetic_energy_and_motion": "Ga 55%, As 45%; stretches Ga–As"}, {"frequency_cm-1": 226, "symmetry": "Eg", "kinetic_energy_and_motion": "As 58%, Ga 42%; stretches Ga–As"}, {"frequency_cm-1": 244, "symmetry": "Tg", "kinetic_energy_and_motion": "As 67%, Ga 33%; stretches Ga–As"}, {"frequency_cm-1": 245, "symmetry": "Ag", "kinetic_energy_and_motion": "As 51%, Ga 49%; stretches Ga–As"}, {"frequency_cm-1": 254, "symmetry": "Tg", "kinetic_energy_and_motion": "Ga 50%, As 50%; stretches Ga–As"}], "optical_modes_by_where_symmetry_allows_them": {"Raman": "2Ag + 2Eg + 6Tg", "infrared": "5Tu", "neither Raman nor infrared": "2Au + 2Eu"}}, "structure": {"cell": {"a": 6.961}, "sites": [["Ga", "8c", 0.1573, 0.1573, 0.1573], ["As", "8c", 0.3574, 0.3574, 0.3574]], "relaxed_in": "r²SCAN", "starting_structure": "a calculated one from the Open Quantum Materials Database"}, "ground_state": {"method": "r²SCAN", "program": "dft", "energy_above_hull_meV_per_atom": 164, "magnetic_order": "none"}, "notes_on_the_results": {"notes": ["In r²SCAN the crystal has no gap, so any laser would be in resonance.", "A separate calculation of its harmonic spectrum, by frozen waves, found no imaginary mode at its own wavevectors.", "The remaining notes are on the crystal's structure and ground state.", "The crystal lies 164 meV per atom above another structure of this formula, a measured one (COD 9008845) in space group F-43m.", "The ground state's bands, in r²SCAN, touch or overlap only slightly, and that functional can close a real gap."]}, "run_times": {"this_property": ["r²SCAN DFPT Γ-point phonons with their ground state (16 atoms, 250 k-points): 10 min on 16 vCPUs (AMD EPYC)."]}}